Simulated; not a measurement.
{"formula": "Mg5Au6Al", "space_group": "Immm", "property": "plasma frequency and Fermi velocity", "method": {"name": "r²SCAN", "program": "The DFT code and BoltzTraP2 26.3.1", "known_error": "In our tests on 28 metals, its plasma frequencies missed the measured ones by 13% in the median and were mostly too high, most of all in the magnets Fe and FeSn, at 1.7 and 2.6 times the measured."}, "notes": ["BoltzTraP2 interpolated the bands from 3112 irreducible k-points. The sums over the Fermi surface are at 300 K, without spin–orbit coupling. The plasma frequency is Drude's, unscreened. All electrons are taken to have one mean free path λ, which isn't calculated. Correlations that make electrons heavier are left out."], "values": {"plasma_frequency_eV": 7.57, "rms_fermi_velocity_1e5_m_per_s": 12.1, "resistivity_times_mean_free_path_1e-16_ohm_m2": 10.7, "lowest_plasma_frequency_eV": 7.07, "highest_plasma_frequency_eV": 7.98, "resistivity_times_mean_free_path_along_best_axis_1e-16_ohm_m2": 9.84, "resistivity_times_mean_free_path_along_worst_axis_1e-16_ohm_m2": 12.1}, "structure": {"cell": {"a": 4.567, "b": 6.611, "c": 13.706}, "sites": [["Mg", "2a", 0, 0, 0], ["Mg", "4i", 0, 0, 0.3256], ["Mg", "4j", 0.5, 0, 0.1645], ["Au", "4h", 0, 0.2331, 0.5], ["Au", "8l", 0, 0.2597, 0.1601], ["Al", "2d", 0.5, 0, 0.5]], "relaxed_in": "r²SCAN", "starting_structure": "a calculated one from the Alexandria database"}, "ground_state": {"method": "r²SCAN", "program": "dft", "energy_above_hull_meV_per_atom": 6, "magnetic_order": "none"}, "notes_on_the_results": {"notes": ["The plasma frequency is 7.98 eV along b, 7.63 along a and 7.07 along c, with a root mean square of 7.57. On their own k-mesh, these sums have 0.26 states per eV and atom at the Fermi level.", "The resistivity times λ is 9.84 × 10⁻¹⁶ Ω m² along b, 10.5 along a and 12.1 along c, with a harmonic mean of 10.7."]}, "run_times": {"this_property": ["r²SCAN single point with band energies, 13 runs (12 atoms, 192 k-points): from 8 s (bands at 66 k-points) to 28 s (bands at 778 k-points) on 16 vCPUs, summing to 4.7 min.", "BoltzTraP2, band interpolation and Boltzmann transport, 5 runs (12 atoms, 9 bands): from 20 s (171 irreducible k-points) to 88 s (3,112 irreducible k-points) on 4 vCPUs (AMD EPYC), summing to 3.0 min.", "Together these used 86 vCPU-minutes."]}}